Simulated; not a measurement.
{"formula": "GdPdP", "space_group": "P6_3/mmc", "property": "band gap", "method": {"name": "HSE06, without phonons or spin–orbit coupling", "program": "dft", "known_error": "In our tests HSE06 closed several narrow gaps, of up to 0.3 eV, and an optical one of 0.75 eV. A zero can also be false where the real crystal has a lower symmetry."}, "notes": ["The run keeps the crystal's symmetry, so it could miss a gap that needs orbitals or charges to order.", "The remaining notes are on the crystal's structure and ground state.", "r²SCAN can choose the wrong magnetic order in a metal."], "caution": "The crystal's structure or ground state is in some doubt; see the notes after the results.", "structure": {"cell": {"a": 4.168, "c": 7.653}, "sites": [["Gd", "2a", 0, 0, 0], ["Pd", "2c", "1/3", "2/3", 0.25], ["P", "2d", "1/3", "2/3", 0.75]], "relaxed_in": "r²SCAN", "starting_structure": "a calculated one from the Materials Project"}, "values": {"band_gap_eV": 0.0}, "ground_state": {"method": "r²SCAN", "program": "dft", "energy_above_hull_meV_per_atom": 0, "band_gap_eV": 0.0, "magnetic_order": "ferromagnetic"}, "notes_on_the_results": {"notes": ["Neither spin has a gap at the Fermi level in HSE06.", "The remaining notes are on the crystal's structure and ground state.", "Learned potentials relaxed some other structures of this formula and put them higher, and DFT didn't calculate them, so one may still be lower."]}, "run_times": {"this_property": ["HSE06 single point with band energies, 2 runs (6 atoms, 196 k-points, bands at 4 k-points, spin-polarised): 1.8 to 2.1 min each on 16 vCPUs (AMD EPYC).", "PBEsol+U single point, 2 runs (6 atoms, 32 k-points, spin-polarised): 4 to 5 s each on 4 vCPUs (AMD EPYC).", "PBEsol+U search for the lowest filling of the orbitals (6 atoms, 32 k-points, spin-polarised, light settings): 4 s on 4 vCPUs (AMD EPYC).", "Together these used 64 vCPU-minutes."]}}